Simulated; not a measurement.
{"formula": "SnO", "space_group": "I4/m", "property": "Mössbauer parameters", "of": {"nucleus": "119Sn"}, "method": {"name": "r²SCAN+rVV10", "program": "dft", "known_error": "In our tests its isomer shifts missed 27 measured ones by 0.12 mm/s on average, and its splittings were typically a quarter off, and too large for tin(II)."}, "notes": ["The parameters are for atoms at rest. Velocities are for the γ ray of 23.87 keV. The splitting has the sign of eQVzz, for the excited level's tabulated quadrupole moment Q of −132 mb (Stone, IAEA, INDC(NDS)-0833, 2021).", "The isomer shift is against CaSnO₃ or SnO₂, from the density at the nucleus by a straight line that is fitted to the measured shifts of 27 sites. How well it ranks similar crystals hasn't been tested.", "Spin–orbit coupling is left out, which can move the gradients at and beside Sn. In our tests it moved some heavy elements' by next to nothing, and Bi's in Bi₂Se₃ by over half.", "The remaining notes are on the crystal's structure and ground state.", "The gap in r²SCAN+rVV10 is typically 20 to 30% too narrow, by our tests."], "caution": "The crystal's structure or ground state is in some doubt; see the notes after the results.", "values": {"sites": {"Sn": {"isomer_shift_mm_per_s": 2.75, "quadrupole_splitting_mm_per_s": 1.63, "Vzz_1e21_V_per_m2": -19.4, "asymmetry": 0.29, "Vzz_axis": "at right angles to c"}}}, "structure": {"cell": {"a": 10.251, "c": 3.256}, "sites": [["Sn", "8h", 0.0548, 0.2678, 0], ["O", "8h", 0.1217, 0.6287, 0]], "relaxed_in": "r²SCAN+rVV10", "starting_structure": "a calculated one from the Alexandria database"}, "ground_state": {"method": "r²SCAN+rVV10", "program": "dft", "energy_above_hull_meV_per_atom": 162, "magnetic_order": "none"}, "notes_on_the_results": {"notes": ["By Löwdin's projections, Sn's valence shell holds 1.59 s and 1.57 p electrons, of which the p orbital along the axis of Vzz holds 0.70 electrons, and the two across it 0.44 each on average. These counts move charge from anions to cations, so they compare only between sites with like neighbours, and to about 0.03 electron. In our tests such counts followed large changes of a gradient, but not always those of about 10%. In a few test crystals an s electron was worth about +3.6 mm/s of shift, and a p electron −0.4.", "The remaining notes are on the crystal's structure and ground state.", "Another structure of this formula, a measured one (COD 1100021) in space group P4/nmm, lies 123 meV per atom below the crystal."]}, "run_times": {"this_property": ["r²SCAN+rVV10 single point with electric field gradients (8 atoms, 324 k-points): 15 s on 4 vCPUs (AMD EPYC).", "r²SCAN+rVV10 single point (8 atoms, 324 k-points): 19 s on 4 vCPUs (AMD EPYC).", "Together these used 2.3 vCPU-minutes."]}}